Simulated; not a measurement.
{"series": "The resistivity of foreign atoms on the Ni site of Al3Ni", "what_changes": "the foreign element", "about": "These values are gathered from the members' own records, and the series may have further members that aren't given here. A pair of members is compared in the methods that have both. The methods disagree on it if two put it in opposite orders, each by more than any stated margin, and it's otherwise too close to tell if one is within that margin. Signs are counted likewise. A percentage is null where the mean size is within the margin. Agreement between methods doesn't show that they're right.", "quantities": [{"quantity": "the added resistivity in the dilute limit, in µΩ·cm per at.%, as a mean over directions", "methods_and_checks": ["The cold residual resistivity of a lone relaxed defect, by plane-wave PAW DFT, with no spin–orbit coupling. This method passed its lab check on elemental metals. The main method differed from the measured residual resistivities of 67 solutes and vacancies, in 12 elemental metals, by 30% on average, where our limit for passing is 35%. The 6 vacancies were off by a factor of 1.6 on average (5 too high), and the 12 solutes in cobalt by a factor of 1.6 on average (11 too low). The worst was a magnetic solute, too low by a factor of 4.9 in r²SCAN, but within a quarter in three other functionals. The main method differed from 6 less certain values, among them Ru's only two, by a factor of 2.3 on average. We found no measurement for Rh, Ir or a compound."], "members": [{"member": "C bound to a vacancy on the Ni site", "note": "A host atom has moved 0.67 Å from its site, so the name says only how the defect began, and the method is less reliable for it. Another form lies within 0.04 eV, and may be the real one.", "r²SCAN": 47.5, "PBEsol": 44.5, "RPBE": 44.4, "LAK": 48.9}, {"member": "N bound to a vacancy on the Ni site", "r²SCAN": 43.3, "PBEsol": 41.1, "RPBE": 41.0, "LAK": 44.7}, {"member": "O bound to a vacancy on the Ni site", "r²SCAN": 38.8, "PBEsol": 36.9, "RPBE": 36.7, "LAK": 40.1}, {"member": "Cl bound to a vacancy on the Ni site", "r²SCAN": 45.3, "PBEsol": 43.4, "RPBE": 42.7, "LAK": 46.2}], "agreement": {"margin": 0.1, "all methods": {"on_each_member's_sign": {"agree": 4, "disagree": 0}, "on_each_pair's_order": {"agree": 6, "disagree": 0}}, "PBEsol against r²SCAN": {"on_each_member's_sign": {"agree": 4, "disagree": 0}, "on_each_pair's_order": {"agree": 6, "disagree": 0}, "mean_difference": -2.25, "mean_absolute_difference_as_percent_of_the_mean_size": 5.1, "mean_absolute_difference_in_changes_between_members_as_percent_of_their_mean_size": 12.8}, "RPBE against r²SCAN": {"on_each_member's_sign": {"agree": 4, "disagree": 0}, "on_each_pair's_order": {"agree": 6, "disagree": 0}, "mean_difference": -2.52, "mean_absolute_difference_as_percent_of_the_mean_size": 5.8, "mean_absolute_difference_in_changes_between_members_as_percent_of_their_mean_size": 11.7}, "LAK against r²SCAN": {"on_each_member's_sign": {"agree": 4, "disagree": 0}, "on_each_pair's_order": {"agree": 6, "disagree": 0}, "mean_difference": 1.25, "mean_absolute_difference_as_percent_of_the_mean_size": 2.9, "mean_absolute_difference_in_changes_between_members_as_percent_of_their_mean_size": 5.7}}}]}